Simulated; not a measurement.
{"formula": "HfTaMnFe", "space_group": "P4mm", "property": "plasma frequency and Fermi velocity", "method": {"name": "r²SCAN", "program": "The DFT code and BoltzTraP2 26.3.1", "known_error": "In our tests on 28 metals, its plasma frequencies missed the measured ones by 13% in the median and were mostly too high, most of all in the magnets Fe and FeSn, at 1.7 and 2.6 times the measured."}, "notes": ["BoltzTraP2 interpolated the bands from 2736 irreducible k-points. The sums over the Fermi surface are at 300 K, without spin–orbit coupling. The plasma frequency is Drude's, unscreened. All electrons are taken to have one mean free path λ, which isn't calculated. Correlations that make electrons heavier are left out.", "These are the figures of the magnetic order that is given, and can change much with that order.", "The remaining notes are on the crystal's structure and ground state.", "r²SCAN puts the magnetic metals Cr, Fe and Co too low in energy beside many of their compounds, so one that has been made can seem unstable, most of all where that element is among its competing phases.", "r²SCAN can give a metal moments that are too large, or that the real one lacks, and can choose the wrong order."], "structure": {"cell": {"a": 3.092, "c": 6.172}, "sites": [["Hf", "1a", 0, 0, 0], ["Ta", "1a", 0, 0, 0.497], ["Mn", "1b", 0.5, 0.5, 0.2624], ["Fe", "1b", 0.5, 0.5, 0.7387]], "relaxed_in": "r²SCAN", "starting_structure": "a calculated one from the Alexandria database"}, "values": {"plasma_frequency_eV": 3.43, "rms_fermi_velocity_1e5_m_per_s": 5.35, "resistivity_times_mean_free_path_1e-16_ohm_m2": 23.0, "lowest_plasma_frequency_eV": 2.86, "highest_plasma_frequency_eV": 3.69, "resistivity_times_mean_free_path_along_best_axis_1e-16_ohm_m2": 19.8, "resistivity_times_mean_free_path_along_worst_axis_1e-16_ohm_m2": 33.9}, "ground_state": {"method": "r²SCAN", "program": "dft", "energy_above_hull_meV_per_atom": 82, "magnetic_order": "antiferromagnetic"}, "notes_on_the_results": {"notes": ["The plasma frequency is 3.69 eV in the ab plane and 2.86 along c, with a root mean square of 3.43. On their own k-mesh, these sums have 0.23 states per eV and atom at the Fermi level.", "The resistivity times λ is 19.8 × 10⁻¹⁶ Ω m² in the ab plane and 33.9 along c, with a harmonic mean of 23.0."]}, "run_times": {"this_property": ["r²SCAN single point with band energies, 13 runs (8 atoms, 1,944 k-points, spin-polarised): from 45 s (bands at 84 k-points) to 2.0 min (bands at 544 k-points) on 16 vCPUs, summing to 16 min.", "BoltzTraP2, band interpolation and Boltzmann transport, 5 runs (8 atoms, 14 bands): from 8 s (180 irreducible k-points) to 60 s (2,736 irreducible k-points) on 4 vCPUs (AMD EPYC), summing to 1.8 min.", "Together these used 4.5 vCPU-hours."]}}